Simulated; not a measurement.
{"formula": "SOBr2", "space_group": "Pca2_1", "property": "relaxed structure and formation energy", "method": {"name": "r²SCAN+rVV10", "program": "dft", "known_error": "On crystals of molecules or chains in our tests, it missed measured formation enthalpies by 0.07 eV per atom and volumes by 3% on average. Its competing phases and elements may have used any of our builds. Put on one zero, their energies agreed within 0.13 meV per atom in nine of ten, but about one magnetic run in fifty ended in another state."}, "notes": ["A learned potential took the relaxation's first steps, and DFT finished it. No distortion of lower symmetry was looked for, except any that an order of spins or orbitals brings, so the crystal may be unstable against one.", "The hull is built from a list of measured and predicted phases of these elements, in the same method. Most of those were relaxed by a learned potential and then loosely by DFT, which in a few left the potential's cell as it was.", "The cohesive energy is relative to free atoms, and not to free molecules.", "A label such as S1 counts that element's sites, in the structure's order.", "In a crystal of molecules, the gap in r²SCAN+rVV10 was typically 35 to 45% narrower than by G₀W₀ in our tests."], "values": {"formation_energy_eV_per_atom": -0.442, "energy_above_hull_meV_per_atom": 0, "cohesive_energy_eV_per_atom": 2.66, "band_gap_eV": 2.79, "gap_is_direct": false, "least_direct_gap_eV": 2.81, "density_g_per_cm3": 3.34, "volume_Å3_per_atom": 25.86, "magnetic_order": "none", "dimensions_of_bonding": 0, "is_polar": true, "nearest_neighbours_Å": {"S–O": 1.45, "S–Br": 2.26}, "neighbours": {"S1 and S2": "1 O at 1.45 Å and 2 Br at 2.26 to 2.31 Å", "Br1, Br2, Br3 and Br4": "1 S at 2.26 to 2.31 Å", "O1 and O2": "1 S at 1.45 Å"}, "lowest_mixture_of_other_formulas": [{"formula": "SBr4", "space_group": "Ama2", "share_of_atoms": 0.625, "formation_energy_eV_per_atom": -0.045, "structure_is_by_analogy": true}, {"formula": "SO2", "space_group": "Aea2", "share_of_atoms": 0.375, "formation_energy_eV_per_atom": -1.067, "structure_is_from": "the Materials Project"}], "energy_above_that_mixture_meV_per_atom": -14}, "structure": {"cell": {"a": 11.585, "b": 3.981, "c": 17.944}, "sites": [["S", "4a", 0.0138, 0.1114, 0], ["S", "4a", 0.2381, 0.6131, 0.1636], ["Br", "4a", 0.0543, 0.9771, 0.8802], ["Br", "4a", 0.0852, 0.8666, 0.6841], ["Br", "4a", 0.1628, 0.6331, 0.4815], ["Br", "4a", 0.1939, 0.4853, 0.283], ["O", "4a", 0.0942, 0.3723, 0.0218], ["O", "4a", 0.1589, 0.8747, 0.1406]], "relaxed_in": "r²SCAN+rVV10", "before_relaxation": {"source": "a calculated one from the Materials Project", "space_group": "Pca2_1", "cell": {"a": 11.799, "b": 4.117, "c": 18.404}, "sites": [["S", "4a", 0.0174, 0.1221, 0], ["S", "4a", 0.2377, 0.6277, 0.1654], ["Br", "4a", 0.0567, 0.9879, 0.8833], ["Br", "4a", 0.0889, 0.8675, 0.6855], ["Br", "4a", 0.1563, 0.6357, 0.4827], ["Br", "4a", 0.1933, 0.5022, 0.2816], ["O", "4a", 0.0957, 0.3747, 0.021], ["O", "4a", 0.1608, 0.8803, 0.1424]]}}, "notes_on_the_results": {"notes": ["The strongest bonds, judged by their lengths, form separate SOBr₂ groups, and the shortest contact between those is O–O at 3.00 Å.", "The formation energy is relative to orthorhombic S₈, solid Br₂ and O₂ molecules.", "An estimate puts this formula's other structure higher. It rests on a stored DFT result in the DFT code's r²SCAN+D4, shifted by a fit to the scale of the DFT code's r²SCAN+rVV10. Only the shift depends on a structure that a learned potential relaxed. The nearest is in space group P2_1/c, and is estimated to lie about 10 meV per atom higher.", "The relaxed crystal is itself among the listed phases, one from the Materials Project, and the Materials Project or the COD lists a sample in its space group.", "No moments survive from a start with parallel spins.", "The band gap is indirect, from Γ to a point near k = (0.39, 0, 0). At their nearest, the two edges' k-points lie 0.21 Å⁻¹ apart. The least direct gap lies at a point near k = (0.33, 0, 0). Here k is in the reciprocal axes of the conventional cell."]}, "run_times": {"relaxation_and_ground_state": ["The learned potential PET-MAD, first guess at the structure, which DFT may not use (32 atoms): 11 s on 4 vCPUs (AMD EPYC).", "r²SCAN+rVV10 single point (32 atoms, 12 k-points, spin-polarised): 10 s on 16 vCPUs (AMD EPYC).", "r²SCAN+rVV10 relaxation, 3 runs (32 atoms): from 7 s (12 k-points, 2 steps) to 32 s (60 k-points, 2 steps) on 16 vCPUs, summing to 61 s.", "r²SCAN+rVV10 single point with band energies, 3 runs (32 atoms, 12 k-points): from 8 s (bands at 8 k-points) to 28 s (bands at 17 k-points) on 16 vCPUs, summing to 53 s.", "Together these used 34 vCPU-minutes."]}}